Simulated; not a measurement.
{"formula": "C11H16N2O6Zn", "space_group": "P1", "property": "spin–orbit splittings at the band edges", "method": {"name": "r²SCAN with spin–orbit coupling", "program": "dft", "known_error": "In our tests on 11 semiconductors with no atom heavier than tellurium, r²SCAN's split-off energies were typically 5% under the measured ones (in Carrier and Wei, arXiv:cond-mat/0403409), while its gaps are usually too narrow, and its spin splittings have had only one test against measurement (Sakano et al., arXiv:1205.3005)."}, "notes": ["The bands, and so the gap, were made self-consistent with spin–orbit coupling, with no atom moved.", "Coordinates of k are in the reciprocal axes of the conventional cell.", "The remaining notes are on the crystal's structure and ground state.", "The gap in r²SCAN+rVV10 is typically 20 to 30% too narrow, by our tests."], "structure": {"cell": {"a": 6.108, "b": 6.914, "c": 8.677, "alpha": 101.89, "beta": 104.39, "gamma": 112.24}, "sites": [["N", "1a", -0.0018, 0.0041, 0], ["N", "1a", 0.3488, 0.6954, 0.3934], ["H", "1a", 0.0405, 0.2438, 0.8786], ["H", "1a", 0.113, 0.57, 0.2154], ["H", "1a", 0.1634, 0.0605, 0.8185], ["H", "1a", 0.1299, 0.6432, 0.5428], ["H", "1a", 0.1507, 0.2295, 0.3344], ["H", "1a", 0.1828, -0.0161, 0.3172], ["H", "1a", 0.3468, 0.2976, 0.1199], ["H", "1a", 0.4494, 0.6494, 0.9764], ["H", "1a", 0.4438, 0.4433, 0.8469], ["H", "1a", 0.4912, 0.8565, 0.8123], ["H", "1a", 0.598, 0.7632, 0.2665], ["H", "1a", 0.6519, 0.1971, 0.4224], ["H", "1a", 0.6343, 0.436, 0.4053], ["H", "1a", 0.8255, 0.3774, 0.1152], ["H", "1a", 0.8781, 0.047, 0.047], ["H", "1a", 0.9843, 0.9833, 0.5288], ["Zn", "1a", 0.8973, 0.6668, 0.9552], ["C", "1a", 0.0028, 0.0694, 0.8477], ["C", "1a", 0.2594, 0.1303, 0.1265], ["C", "1a", 0.2671, 0.1494, 0.307], ["C", "1a", 0.3218, 0.7217, 0.5435], ["C", "1a", 0.414, 0.0128, 0.0811], ["C", "1a", 0.5257, 0.8408, 0.6951], ["C", "1a", 0.5385, 0.2856, 0.4332], ["C", "1a", 0.5675, 0.3587, 0.6169], ["C", "1a", 0.5835, 0.7883, 0.3906], ["C", "1a", 0.7698, 0.9348, 0.6924], ["C", "1a", 0.7973, 0.908, 0.5356], ["O", "1a", 0.2934, 0.8041, 0.0074], ["O", "1a", 0.3779, 0.2915, 0.6587], ["O", "1a", 0.5334, 0.5532, 0.9646], ["O", "1a", 0.6474, 0.1225, 0.1212], ["O", "1a", 0.795, 0.4906, 0.7182], ["O", "1a", 0.9667, 0.4939, 0.1023]], "relaxed_in": "r²SCAN+rVV10", "starting_structure": "a measured one from the Crystallography Open Database"}, "values": {"r²SCAN_gap_without_the_coupling_eV": 4.1, "r²SCAN_gap_with_the_coupling_eV": 4.1, "valence_top_at": "zone-boundary point k = (0.5, 0, 0)", "conduction_bottom_at": "near k = (0.49, −0.49, 0)", "valence_spin_splitting_meV": 0, "valence_spin_splitting_coefficient_α_eV_Å": "under 0.05", "conduction_spin_splitting_meV": 0, "conduction_spin_splitting_coefficient_α_eV_Å": "under 0.05"}, "ground_state": {"method": "r²SCAN+rVV10", "program": "dft", "energy_above_hull_meV_per_atom": 128, "magnetic_order": "none"}, "notes_on_the_results": {"notes": ["Without the coupling, neither edge is a threefold level that lies clear of the other bands, so no split-off energy is given.", "Spins at the valence edge: the band's two branches lie within 1 meV of each other. Near the zone-boundary point k = (0.5, 0, 0) they have no splitting that is linear in k, or one with a coefficient under 0.05 eV Å. The fit gives about 0.013, which is too small to be resolved here.", "Spins at the conduction edge: the band's two branches lie within 1 meV of each other. Near the zone-boundary point k = (0.5, −0.5, 0) they have no splitting that is linear in k, or one with a coefficient under 0.05 eV Å."]}, "run_times": {"this_property": ["r²SCAN single point, 2 runs (36 atoms): 9 s (40 k-points) and 16 s (120 k-points) on 16 vCPUs (AMD EPYC).", "r²SCAN single point with band energies, 3 runs (36 atoms, 40 k-points): from 10 s (bands at 15 k-points) to 24 s (bands at 155 k-points) on 16 vCPUs (AMD EPYC), summing to 47 s.", "r²SCAN+SOC single point with band energies (36 atoms, 40 k-points, with a search for the band edges over many further k-points): 96 s on 16 vCPUs (AMD EPYC).", "Together these used 45 vCPU-minutes."]}}